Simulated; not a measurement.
{"formula": "Ca6Ni5O15", "space_group": "P2_1", "property": "band gap", "method": {"name": "HSE06, without phonons or spin–orbit coupling", "program": "dft", "known_error": "In our tests on 44 magnetic insulators of 3d metals, HSE06 missed the measured gap, mostly an edge of absorption, by 0.7 eV on average, and was usually too wide."}, "notes": ["Coordinates of k are in the reciprocal axes of the conventional cell.", "The remaining notes are on the crystal's structure and ground state.", "r²SCAN+U can choose the wrong magnetic order, or give one to a crystal that really has none.", "With a U, an order of the d orbitals can distort a crystal far more than it really does."], "caution": "The crystal's structure or ground state is in some doubt; see the notes after the results.", "structure": {"cell": {"a": 6.655, "b": 9.138, "c": 9.783, "beta": 95.17}, "sites": [["Ca", "2a", 0.001, 0, 0.2449], ["Ca", "2a", 0.1857, 0.3003, 0.099], ["Ca", "2a", 0.1928, 0.8047, 0.5918], ["Ca", "2a", 0.3554, 0.969, 0.9243], ["Ca", "2a", 0.3571, 0.475, 0.4283], ["Ca", "2a", 0.4953, 0.3386, 0.7556], ["Ni", "2a", 0.0004, 0.6485, 0.2513], ["Ni", "2a", 0.1976, 0.6427, 0.0511], ["Ni", "2a", 0.2028, 0.1513, 0.5512], ["Ni", "2a", 0.3989, 0.1534, 0.3499], ["Ni", "2a", 0.4034, 0.6446, 0.8533], ["O", "2a", 0.0738, 0.6216, 0.4395], ["O", "2a", 0.0766, 0.1215, 0.9356], ["O", "2a", 0.1517, 0.249, 0.3805], ["O", "2a", 0.1531, 0.7393, 0.8777], ["O", "2a", 0.1581, 0.2952, 0.679], ["O", "2a", 0.1644, 0.7903, 0.18], ["O", "2a", 0.2101, 0.5282, 0.2076], ["O", "2a", 0.2167, 0.0318, 0.7055], ["O", "2a", 0.2606, 0.4771, 0.9466], ["O", "2a", 0.2785, 0.9949, 0.4393], ["O", "2a", 0.3405, 0.0615, 0.1566], ["O", "2a", 0.3402, 0.5704, 0.6726], ["O", "2a", 0.4676, 0.7027, 0.0377], ["O", "2a", 0.473, 0.2139, 0.55], ["O", "2a", 0.4928, 0.3166, 0.2603]], "relaxed_in": "r²SCAN+U (U = 2.4 eV on Ni)", "starting_structure": "a guess, made by putting other elements into another crystal's structure, and relaxing or resizing it with learned potentials"}, "values": {"band_gap_eV": 2.48, "gap_type": "indirect", "valence_top_at": "zone-boundary point k = (0.5, 0, 0)", "conduction_bottom_at": "Γ", "least_direct_gap_eV": 2.52, "least_direct_gap_at": "Γ", "sizes_of_the_largest_moments_within_atomic_spheres_μB": {"Ni": 0.86, "O": 0.14}}, "ground_state": {"method": "r²SCAN+U", "program": "dft", "energy_above_hull_meV_per_atom": 30, "band_gap_eV": 1.08, "magnetic_order": "antiferromagnetic", "kind_of_order_is_decided_in_this_method": false}, "notes_on_the_results": {"notes": ["The remaining notes are on the crystal's structure and ground state.", "The crystal's relaxation began in space group R32 with 26 atoms in the primitive cell, and didn't keep that symmetry.", "Against the structure on which the magnetic orders were first compared, the lowest one's relaxation shifts atoms by up to 0.12 Å."]}, "run_times": {"this_property": ["HSE06 single point with band energies (52 atoms, 16 k-points, bands at 4 k-points, spin-polarised): 2.7 min on 32 vCPUs (AMD EPYC)."]}}